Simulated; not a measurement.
{"formula": "BaAgSeF", "space_group": "P4/nmm", "property": "point defect", "of": {"defect": "F vacancy"}, "method": {"name": "HSE06 supercell at one k-point, with the atoms held where r²SCAN left them after a search in PBEsol, and corrected for its size", "program": "VASP 6.6.1, with our DFT code for the band gap and the permittivities, and pydefect 0.10.1 for the correction", "known_error": "Seven anion vacancies' levels were 0.5 eV from measured ones on average."}, "notes": ["Charges from +1 to −1 were calculated, in a supercell of 48 atoms whose images lie 9.7 Å apart. There, at one mean-value k-point, away from Γ, VASP relaxed six defect structures with PBEsol, and then, with r²SCAN, the best at each charge that the defect held. A relaxation stops, often at its first step in the second functional, once it is predicted to gain under 4 meV more in the first or 8 meV in the second, and that gain is counted. One that runs out of steps may have up to 50 meV left. The size correction (after Kumagai and Oba) uses a static permittivity of 12.7 to 14.8 by axis.", "The remaining notes are on the crystal's structure and ground state.", "r²SCAN puts Cu's and Ag's filled d levels too high, so such a compound's gap is typically 0.6 to 1.1 eV too narrow, and can close."], "values": {"host_band_gap_eV": 2.27, "stable_charges": [1, 0], "transition_levels": [{"charges": "+1/0", "above_valence_band_eV": 2.13, "below_conduction_band_eV": 0.13}]}, "structure": {"origin_choice": 2, "cell": {"a": 4.354, "c": 9.489}, "sites": [["Ag", "2a", 0.75, 0.25, 0], ["Ba", "2c", 0.25, 0.25, 0.3411], ["Se", "2c", 0.25, 0.25, 0.8185], ["F", "2b", 0.75, 0.25, 0.5]], "relaxed_in": "r²SCAN", "starting_structure": "a calculated one from the Materials Project"}, "ground_state": {"method": "r²SCAN", "program": "our DFT code", "energy_above_hull_meV_per_atom": 0, "magnetic_order": "none"}, "notes_on_the_results": {"notes": ["VASP then ran HSE06 on three of the defect's structures and on the perfect cell, with the atoms held. Those are the states that were stable in r²SCAN or might become so, and the hybrid hasn't tested any other charge. The valence-band top is the perfect cell's highest level, moved by r²SCAN's step from its k-point to the true top, and the gap of 2.3 eV is HSE06's by our DFT code.", "As the Fermi level rises through the gap, the defect's charge goes from +1 to 0. (+1/0) lies 2.13 eV above the valence-band top and 0.13 eV below the conduction-band bottom. No negative state was found to be stable in the gap (though the crossing (0/−1) lies only 0.36 eV inside the conduction band).", "Counting from the valence-band top, the study from r²SCAN's energies, in the same gap, has (+1/0) at 2.04 eV.", "At a charge of +1, its 4 nearest Ba (at first 2.65 Å away) move about 0.2 Å outwards, and its 4 nearest F (at first 3.08 Å away) move about 0.15 Å inwards. At a charge of 0, with one unpaired electron and 67% of the atoms' spin on four Ba, its 4 nearest Ba (at first 2.65 Å away) move about 0.05 Å outwards, and its 4 nearest F (at first 3.08 Å away) move by under 0.05 Å on average."]}, "run_times": {"this_property": ["Our DFT code, r²SCAN single point (8 atoms, 64 k-points): 11 s on 4 vCPUs (AMD EPYC).", "Our DFT code, HSE06 single point (8 atoms, 64 k-points): 13 s on 16 vCPUs (AMD EPYC).", "Our DFT code, r²SCAN single point with band energies (8 atoms, 147 k-points, bands at 4 k-points): 11 s on 4 vCPUs (AMD EPYC).", "Our DFT code, r²SCAN DFPT Γ-point phonons, permittivity and Born charges with their ground state (8 atoms, 72 k-points, further k-points of its own for the field's response): 31 s on 16 vCPUs (AMD EPYC).", "pydefect, finite-size charge corrections, 7 runs: 2 to 3 s each on 4 vCPUs, summing to 16 s.", "Its runs, timed or not, include those on the perfect crystal, and the semilocal search for the defect's structures."]}}